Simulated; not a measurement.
{"formula": "YAuGe", "space_group": "P-62m", "property": "electric field gradients and quadrupole couplings", "method": {"name": "r²SCAN", "program": "dft", "known_error": "These runs use's own PAW data, which differ from the ground state's."}, "notes": ["The gradients are for atoms at rest. Vzz is the tensor's principal value of largest size. A coupling is the size of eQVzz/h, for the isotope's tabulated quadrupole moment Q (Stone, IAEA, INDC(NDS)-0833, 2021). A site's number counts its element's sites in the structure's order.", "Spin–orbit coupling is left out, which can move the gradients at and beside Au. In our tests it moved some heavy elements' by next to nothing, and Bi's in Bi₂Se₃ by over half."], "caution": "Some of these results are doubtful; see the notes after them.", "values": {"sites": {"Y": {"Vzz_1e21_V_per_m2": 1.04, "asymmetry": 0.66}, "Au": {"Vzz_1e21_V_per_m2": -9.57, "asymmetry": 0.56, "Vzz_axis": "at right angles to c", "isotope": "197Au", "quadrupole_coupling_size_MHz": 127, "highest_NQR_line_MHz": 66.5}, "Ge1": {"Vzz_1e21_V_per_m2": 7.64, "asymmetry": 0.0, "isotope": "73Ge", "quadrupole_coupling_size_MHz": 36.2, "highest_NQR_line_MHz": 6.03}, "Ge2": {"Vzz_1e21_V_per_m2": -11.2, "asymmetry": 0.0, "isotope": "73Ge", "quadrupole_coupling_size_MHz": 53.0, "highest_NQR_line_MHz": 8.83}}}, "structure": {"cell": {"a": 7.144, "c": 4.156}, "sites": [["Y", "3f", 0.4094, 0, 0], ["Au", "3g", 0.7356, 0, 0.5], ["Ge", "1a", 0, 0, 0], ["Ge", "2d", "1/3", "2/3", 0.5]], "relaxed_in": "r²SCAN", "starting_structure": "a calculated one from the Open Quantum Materials Database"}, "ground_state": {"method": "r²SCAN", "program": "dft", "energy_above_hull_meV_per_atom": 35, "magnetic_order": "none"}, "notes_on_the_results": {"notes": ["By Löwdin's projections in the DFT code, Au's d orbitals hold 9.60 electrons, and dxy + dx²−y² − (dxz + dyz)/2 − dz² is 0.00, with z along the axis of Vzz. These counts move charge from anions to cations, so they compare only between sites with like neighbours, and to about 0.03 electron. A positive imbalance makes Vzz more positive, but uneven p orbitals, which aren't counted, often outweigh it.", "The gradient at Au is less sure than the known error says. Those of linear gold(I) were 11 to 38% too small, and those of square-planar gold(III) up to 1.9 mm/s off, most of all where the measured one is near zero.", "At Y, Ge1 and Ge2, a coarser mesh of k-points may change the gradient by up to a quarter, or by 0.04 × 10²¹ V/m² where it is small.", "The remaining notes are on the crystal's structure and ground state.", "The crystal lies 35 meV per atom above another structure of this formula, a measured one (COD 1510171) in space group P6_3mc."]}, "run_times": {"this_property": ["r²SCAN single point with electric field gradients (9 atoms, 2,880 k-points): 3.0 min on 4 vCPUs (Intel Xeon).", "r²SCAN single point with electric field gradients on a coarser k-mesh as a check (9 atoms, 1,215 k-points): 84 s on 4 vCPUs (Intel Xeon).", "r²SCAN single point (9 atoms, 588 k-points): 39 s on 4 vCPUs (AMD EPYC).", "Together these used 20 vCPU-minutes."]}}